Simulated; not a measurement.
{"formula": "SrCdAsF", "space_group": "P4/nmm", "property": "relaxed structure and formation energy", "method": {"name": "r²SCAN", "program": "dft", "known_error": "On compounds other than oxides and halides in our tests, it missed measured formation enthalpies by 0.06 eV per atom and volumes by 1.6% on average. Its competing phases and elements may have used any of our builds. Put on one zero, their energies agreed within 0.13 meV per atom in nine of ten, but about one magnetic run in fifty ended in another state."}, "notes": ["A learned potential took the relaxation's first steps, and DFT finished it. No distortion of lower symmetry was looked for, except any that an order of spins or orbitals brings, so the crystal may be unstable against one.", "The hull is built from a list of measured and predicted phases of these elements, in the same method. Most of those were relaxed by a learned potential and then loosely by DFT, which in a few left the potential's cell as it was.", "The formation energy is relative to fcc Sr (ferromagnetic in r²SCAN, unlike the real metal; the moments lower that metal by about 8 meV per Sr atom), hcp Cd, black As (not its usual form) and F₂ molecules.", "Our list of phases has no other structure of this formula, so none was compared.", "The gap in r²SCAN is typically 20 to 30% too narrow, by our tests."], "values": {"formation_energy_eV_per_atom": -2.057, "energy_above_hull_meV_per_atom": 25, "cohesive_energy_eV_per_atom": 3.71, "band_gap_eV": 1.38, "gap_is_direct": true, "least_direct_gap_eV": 1.38, "density_g_per_cm3": 5.76, "volume_Å3_per_atom": 21.17, "magnetic_order": "none", "dimensions_of_bonding": 3, "is_polar": false, "nearest_neighbours_Å": {"Sr–F": 2.51, "Cd–As": 2.77}, "neighbours": {"Sr": "4 F at 2.51 Å and 4 As at 3.40 Å", "Cd": "4 As at 2.77 Å and 4 Cd at 3.03 Å [CdAs₄ tetrahedron, angles 102 to 114°]", "As": "4 Cd at 2.77 Å and 4 Sr at 3.40 Å", "F": "4 Sr at 2.51 Å"}, "shortest_distances_of_other_pairs_Å": {"Sr–Cd": 3.93}, "lowest_mixture_of_other_formulas": [{"formula": "SrCd2As2", "space_group": "P-3m1", "share_of_atoms": 0.625, "formation_energy_eV_per_atom": -0.787, "structure_is_from": "the Materials Project"}, {"formula": "SrF2", "space_group": "Fm-3m", "share_of_atoms": 0.375, "formation_energy_eV_per_atom": -4.24, "structure_is_from": "the Materials Project"}], "energy_above_that_mixture_meV_per_atom": 25}, "structure": {"origin_choice": 2, "cell": {"a": 4.29, "c": 9.2}, "sites": [["Sr", "2c", 0.25, 0.25, 0.358], ["Cd", "2a", 0.75, 0.25, 0], ["As", "2c", 0.25, 0.25, 0.8098], ["F", "2b", 0.75, 0.25, 0.5]], "relaxed_in": "r²SCAN", "before_relaxation": {"source": "a calculated one, made by putting other elements into a structure from the Materials Project or the Crystallography Open Database and relaxing it with the learned potential PET-OMat", "space_group": "P4/nmm", "origin_choice": 2, "cell": {"a": 4.324, "c": 9.302}, "sites": [["Sr", "2c", 0.25, 0.25, 0.3558], ["Cd", "2a", 0.75, 0.25, 0], ["As", "2c", 0.25, 0.25, 0.8081], ["F", "2b", 0.75, 0.25, 0.5]]}}, "notes_on_the_results": {"notes": ["Through its 4 As and 4 F, Sr shares faces with 4 Sr, edges with 4 Sr and 4 Cd, and corners with 4 Sr and 8 Cd. Through its 4 As, Cd shares edges with 4 Sr and 4 Cd, and corners with 8 Sr and 4 Cd (Cd–As–Cd 102°).", "No moments survive from a start with parallel spins.", "The band gap is direct, at Γ."]}, "run_times": {"relaxation_and_ground_state": ["The learned potential PET-MAD, first guess at the structure, which DFT may not use (8 atoms): 14 s on 4 vCPUs (AMD EPYC).", "r²SCAN single point, 2 runs (8 atoms): 7 s (216 k-points) and 16 s (64 k-points, spin-polarised) on 4 vCPUs (Intel Xeon).", "r²SCAN relaxation (8 atoms, 64 k-points, 5 steps): 9 s on 4 vCPUs (Intel Xeon).", "r²SCAN single point with band energies, 2 runs (8 atoms, 64 k-points): 5 s (bands at 3 k-points) and 10 s (bands at 58 k-points) on 4 vCPUs (Intel Xeon).", "Together these used 4.1 vCPU-minutes."]}}